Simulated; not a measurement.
{"formula": "K2VCl6", "space_group": "Immm", "property": "effective masses", "method": {"name": "r²SCAN+U+rVV10 without spin–orbit coupling or phonons, as the bare bands' conductivity masses, averaged over each edge's carriers at 300 K", "program": "The DFT code and BoltzTraP2 26.3.1"}, "notes": ["A carrier's mass is the harmonic mean over directions.", "The distance to the next band is the least at one k-point, among the states within 0.1 eV of the edge.", "A density-of-states mass is that of one band with both spins which would hold as many carriers.", "The moments are held in their order, which a real crystal may have lost at 300 K. Another order, even of nearly the same energy, can halve or double a heavy mass.", "These masses can depend strongly on the U, and with the same U two codes differed by a quarter in one of our tests. Real carriers in such a crystal may hop as small polarons, which are left out.", "Coordinates of k are in the reciprocal axes of the conventional cell.", "The remaining notes are on the crystal's structure and ground state.", "In our tests on five chlorides and bromides, the gap in r²SCAN with a U was up to 1.5 eV too narrow.", "r²SCAN+U+rVV10 can choose the wrong magnetic order, or give one to a crystal that really has none.", "A U can give moments to a compound with one d electron that really has none, as it does the metal SrVO₃, and VO₂, whose ions really pair.", "With a U, an order of the d orbitals can distort a crystal far more than it really does."], "caution": "Some of these results are doubtful; see the notes after them.", "values": {"electron_mass_mₑ": 2.2, "electron_masses_by_direction_mₑ": {"along a": 1.1, "along b": 2.3, "along c": 14}, "electron_density_of_states_mass_mₑ": 1.8, "effective_density_of_conduction_states_at_300_K_per_cm3": 5.8e+19, "conduction_bottom_at": "zone-boundary point k = (0, 0, 1)", "distance_to_the_next_conduction_band_of_its_spin_eV": 0.02, "distance_to_the_conduction_bottom_of_the_other_spin_eV": 0.82, "hole_mass_mₑ": 3.2, "hole_masses_by_direction_mₑ": {"along c": 2.3, "along a": 3.8, "along b": 4.3}, "hole_density_of_states_mass_mₑ": 2.1, "effective_density_of_valence_states_at_300_K_per_cm3": 7.4e+19, "valence_top_at": "zone-boundary point k = (0, 0, 1)", "distance_to_the_next_valence_band_of_its_spin_eV": 0.26, "distance_to_the_valence_top_of_the_other_spin_eV": 0.36}, "structure": {"cell": {"a": 6.715, "b": 6.768, "c": 9.815}, "sites": [["K", "4i", 0, 0, 0.2507], ["V", "2b", 0, 0.5, 0.5], ["Cl", "4j", 0.5, 0, 0.2376], ["Cl", "8n", 0.2587, 0.2416, 0]], "relaxed_in": "r²SCAN+U+rVV10 (U = 1 eV on V)", "starting_structure": "a calculated one from the Materials Project"}, "ground_state": {"method": "r²SCAN+U+rVV10", "program": "dft", "energy_above_hull_meV_per_atom": 0, "magnetic_order": "ferromagnetic", "kind_of_order_is_decided_in_this_method": false}, "notes_on_the_results": {"notes": ["The gap of these bands, 0.88 eV, is well under HSE06's, 2.22, but HSE06 can overstate the gaps of such compounds, so either may be the nearer.", "The remaining notes are on the crystal's structure and ground state.", "The crystal's structure is within 0.1 Å of space group I4/mmm.", "The crystal's relaxation began in space group Fm-3m with 9 atoms in the primitive cell, and didn't keep that symmetry.", "The magnetic order is undecided, since the lowest states are too close to rank with confidence.", "The gap depends on the order: in r²SCAN+U+rVV10 and on the same k-points, another state, with opposed spins and no net moment, has a gap that is 0.29 eV wider."], "on_the_method": {"known_error": "We have no test on magnets or on bands as narrow as its holes', whose masses depend strongly on the functional and the U, and whose real carriers often hop as small polarons."}}, "run_times": {"this_property": ["r²SCAN+U+rVV10 single point with band energies, 5 runs (9 atoms, 6×6×6 k-mesh, spin-polarised): from 8 s (bands at 124 k-points) to 67 s (bands at 320 k-points) on 16 vCPUs, summing to 2.1 min.", "BoltzTraP2, band interpolation and Boltzmann transport (9 atoms, 9 bands, 378 irreducible k-points): 6 s on 4 vCPUs (Intel Xeon).", "Together these used 33 vCPU-minutes."]}}